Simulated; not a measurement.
{"formula": "Ca3Al5", "space_group": "P6_3/mmc", "property": "optical response and colour of a metal", "method": {"name": "r²SCAN", "program": "dft", "known_error": "In our tests on 21 metals, its reflectance near 633 nm missed the measured one by 4 percentage points in the median, but by 19 to 28 in copper, TiN and AuAl₂, and in an earlier test by 38 in VN."}, "notes": ["The spectrum is that of independent particles, without local fields or spin–orbit coupling. The free electrons' damping isn't calculated, but taken as 0.1 eV. The transitions between bands are smeared by 0.1 eV, and their lifetimes, which would smooth peaks and dips, are left out.", "A reflectance is a flat surface's at normal incidence, and the colour is that of its mirror reflection in daylight. They and ε are means over polarisations. The film is free-standing and has that mean ε, and the sunlight is AM1.5G. The sphere is far smaller than the wavelength, and a value for a range is a mean over photon energy. The dip is the lowest clear local minimum from 390 to 750 nm, and its place is only rough.", "The lowest plasmon is taken as the first energy at which ε₁ rises through zero with an ε₂ under 2, or under 5 if that zero is sharp. The strongest peak of energy loss can lie far higher. Over 8 eV ε₁ often grazes zero, so the plasmon can be many eV wide, and another zero could have counted. Its energy hasn't been tested against measurement."], "values": {"unscreened_plasma_energy_of_free_electrons_eV": 3.63, "least_unscreened_plasma_energy_over_polarisations_eV": 3.52, "polarisation_of_plasmon_and_onset": "none, as they are those of the mean ε", "lowest_plasmon_eV": 12.51, "interband_onset_eV": null, "reflectance_percent": {"450 nm": 57, "550 nm": 58, "633 nm": 54, "650 nm": 54}, "permittivity_at_633_nm": {"ε1": -0.18, "ε2": 21}, "dip_in_reflectance": {"wavelength_nm": 660, "reflectance_percent": 54}, "interband_ε2": {"0.5 eV": 49, "0.75 eV": 47, "1 eV": 41, "1.25 eV": 31, "1.5 eV": 22, "2 eV": 21, "3 eV": 12, "5 eV": 4.0}, "plasmonic_quality_−ε1/ε2_at_633_nm": 0.01, "colour_CIELAB": {"L*": 80, "a*": -2, "b*": 0, "C*": 2}, "sunlight_absorbed_by_an_opaque_piece_percent": 40, "daylight_through_a_10_nm_film_percent": 22, "width_of_hyperbolic_range_eV": 0.0, "absorption_of_a_small_sphere_in_water_um2_per_um3": {"400 to 700 nm": 16, "700 to 1350 nm": 5.4}, "mean_interband_ε2_from_800_to_2500_nm": 38}, "structure": {"cell": {"a": 5.577, "c": 13.904}, "sites": [["Ca", "2a", 0, 0, 0], ["Ca", "4f", "1/3", "2/3", 0.1274], ["Al", "4f", "1/3", "2/3", 0.5955], ["Al", "6h", 0.8371, 0.6742, 0.25]], "relaxed_in": "r²SCAN", "starting_structure": "a guess, made by putting other elements into another crystal's structure, and relaxing or resizing it with learned potentials"}, "ground_state": {"method": "r²SCAN", "program": "dft", "energy_above_hull_meV_per_atom": 25, "magnetic_order": "none"}, "notes_on_the_results": {"notes": ["The free electrons' plasma energy is 3.63 eV (3.7 across c and 3.5 along c). The mean ε₁ first rises through zero at 0.64 eV, but with an ε₂ of 48 that is too damped to count as a plasmon. The lowest zero that is sharp, or has little loss, is the plasmon at 12.51 eV.", "The mean ε₂ of the transitions between bands is already over 1 at 0.3 eV, the lowest energy that is looked at, so no onset is given. A clear window, in which it stays under 1 just above the plasmon, is looked for only where the plasmon lies under 5 eV.", "The absorption of a small sphere of it in water has no strong, clear peak between 0.5 and 5 eV, but rises to 105 μm² per μm³ by 5 eV. The sphere's plasmon needs ε₁ near −3.5 and a small ε₂.", "From 0.82 eV to 1.18 eV, ε₁ is negative for one polarisation and positive for another, and that is the widest of several such stretches. But to count as hyperbolic it has to be larger in size than ε₂ in both, and no such range is 0.05 eV wide. Within that stretch it comes nearest at 1.04 eV, where ε is −13 + 42i across c and 13 + 42i along c."]}, "run_times": {"this_property": ["r²SCAN single point with independent-particle optics (16 atoms, 256 k-points, 181 bands, k·p interpolation between the k-points): 2.8 min on 4 vCPUs (Intel Xeon)."]}}